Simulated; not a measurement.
{"formula": "Sc2O3", "space_group": "Ia-3", "property": "relaxed structure and ground state", "method": {"name": "r²SCAN+D4", "program": "dft", "in_general": "The crystal is relaxed with density functional theory in a plane-wave PAW code, using r²SCAN+D4, with spin. That is r²SCAN, a meta-GGA functional, with the D4 correction for dispersion forces. DFT starts from a learned potential's guess (PET-MAD or PET-OMat) where that lies near the starting structure, and from the starting structure too where the guess goes far. A few collinear magnetic orders are tried wherever a moment survives, and the relaxation keeps the starting symmetry unless such an order lowers it. All this is at 0 K, for perfectly ordered crystals, without zero-point energy, spin–orbit coupling or a Hubbard U. D4 adds an attraction between pairs of atoms, whose strength goes by their elements, their numbers of neighbours and their estimated charges, and a term for triples. For many elements the pairs' strength can change abruptly with the number of neighbours, which put steps of up to 40 meV per atom in the energies of their measured crystals as we scaled the cells. Such steps turned up with Be, Na, Mg, K, Ca, Cr, Mn, Fe, Co, Ni, Rb, Sr, Tc, Ru, Pd, In, Sn, Cs, Ba, Eu, Re, Os, Tl and Pb, though seldom with some of them. Smaller ones, of up to about 7 meV per atom, also turned up with some of the other elements, most often Mo and W."}, "values": {"volume_Å3_per_atom": 11.8, "density_g_per_cm3": 3.88, "formation_energy_eV_per_atom": -3.921, "band_gap_eV": 4.45, "least_direct_gap_eV": 4.45, "magnetic_order": "none"}, "structure": {"cell": {"a": 9.81}, "sites": [["Sc", "8a", 0, 0, 0], ["Sc", "24d", 0.2859, 0, 0.25], ["O", "48e", 0.0955, 0.1416, 0.6311]], "relaxed_in": "r²SCAN+D4", "starting_structure": "a measured one from the Crystallography Open Database", "before_relaxation": {"space_group": "Ia-3", "cell": {"a": 9.835}, "sites": [["Sc", "8a", 0, 0, 0], ["Sc", "24d", 0.2849, 0, 0.25], ["O", "48e", 0.0954, 0.1412, 0.6313]]}}, "measured": ["Measured at an unlisted temperature: a = 9.835 Å (Crystal Growth & Design, 2010; COD 4501808). The relaxed volume is 0.8% smaller. In the measured cell, the relaxed fractional coordinates put every atom within 0.01 Å of its measured place."], "notes_on_the_results": {"notes": ["Relaxed Sc₂O₃: space group Ia-3, 40 atoms in the primitive cell, 11.80 Å³ per atom, 3.88 g/cm³", "Neighbours: Sc1 has 6 O at 2.11 Å [ScO₆ octahedron, angles 81 to 99°]. Sc2 has 6 O (2 at 2.08, 2 at 2.11 and 2 at 2.16 Å). O has 4 Sc (1 at 2.08, 2 at 2.11 and 1 at 2.16 Å). The shortest Sc–Sc distance is 3.23 Å.", "Formation energy: −3.921 eV per atom, from hcp Sc (space group P6_3/mmc, ferromagnetic in r²SCAN+D4, unlike the real metal; the moments lower it by about 40 meV per atom) and O₂ molecules.", "Magnetism: no moments survive from a start with parallel spins.", "Band gap (r²SCAN+D4): 4.45 eV, direct, at Γ."]}, "run_times": {"this_calculation": ["The learned potential PET-MAD, first guess at the structure, which DFT may not use (40 atoms): 12 s on 4 vCPUs (AMD EPYC).", "r²SCAN+D4 single point (40 atoms, 3×3×3 k-mesh, spin-polarised): 27 s on 4 vCPUs (AMD EPYC).", "r²SCAN+D4 single point (40 atoms, 5×5×5 k-mesh): 6 s on 16 vCPUs (AMD EPYC).", "r²SCAN+D4 relaxation (40 atoms, 3×3×3 k-mesh, 4 steps): 15 s on 16 vCPUs (AMD EPYC).", "r²SCAN+D4 single point with band energies (40 atoms, 3×3×3 k-mesh, bands at 25 k-points): 9 s on 16 vCPUs (AMD EPYC).", "r²SCAN+D4 single point with band energies (40 atoms, 3×3×3 k-mesh, bands at 2 k-points): 9 s on 4 vCPUs (AMD EPYC).", "Together these used 11 vCPU-minutes."]}}